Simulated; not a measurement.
{"formula": "K2MgU2Se6", "space_group": "C2/m", "property": "Bader charges", "method": {"name": "r²SCAN+rVV10, with Bader's analysis of the density", "program": "our DFT code", "known_error": "In our tests on over 100 crystals, our DFT code's and VASP's mean charges of an element differed by 0.01 e in the median, and by about 0.3 e at most, in perchlorates, where our DFT code's match a calculation with all the electrons."}, "notes": ["A Bader charge is not an oxidation state: in a salt it's usually smaller, and in an alloy it also counts how the atoms share the space.", "Our own script averages the atoms' charges, and gives any maximum of the density on a bond between two like atoms of a non-metal or metalloid to those atoms.", "Electrons between the atoms, as in an electride, count as an atom's unless the density has a maximum there.", "The values leave out spin–orbit coupling.", "The remaining notes are on the crystal's structure and ground state.", "A partly filled 5f shell has several states in r²SCAN, and a calculation can end in one that is up to 0.1 eV per atom above the lowest, with another gap and another ranking of the magnetic orders.", "The ground state's moments on uranium are the spins alone, without the orbital moments that spin–orbit coupling brings. The real moments on uranium, and their order, may be quite different, or they may vanish.", "r²SCAN puts the filled 5f levels of uranium too high and the empty ones too low, which can close a gap, and then makes its magnetic order unreliable.", "The ground state's two gaps alone don't show whether spin–orbit coupling has inverted the bands.", "r²SCAN+rVV10 can give a metal moments that are too large, or that the real one lacks, and can choose the wrong order."], "caution": "The crystal's structure or ground state is in some doubt; see the notes after the results.", "values": {"mean_charges_e": {"K": 0.81, "Mg": 1.69, "U": 1.97, "Se": -1.21}, "mean_basin_volumes_Å3": {"K": 22.2, "Mg": 6.5, "U": 20.7, "Se": 39.0}}, "structure": {"cell": {"a": 7.095, "b": 12.284, "c": 8.039, "beta": 106.96}, "sites": [["K", "4g", 0, 0.1652, 0], ["Mg", "2c", 0, 0, 0.5], ["U", "4h", 0, 0.3338, 0.5], ["Se", "4i", 0.2626, 0, 0.3006], ["Se", "8j", 0.2331, 0.1666, 0.7025]], "relaxed_in": "r²SCAN+rVV10", "starting_structure": "a calculated one from the Alexandria database"}, "ground_state": {"method": "r²SCAN+rVV10", "program": "our DFT code", "energy_above_hull_meV_per_atom": 21, "magnetic_order": "ferromagnetic", "kind_of_order_is_decided_in_this_method": false}, "notes_on_the_results": {"notes": ["The basins leave out 3% of the cell, where the density is under 0.001 electrons per bohr³.", "The remaining notes are on the crystal's structure and ground state.", "The magnetic order is undecided, since the lowest states are too close to rank with confidence."]}, "run_times": {"this_property": ["Our DFT code, r²SCAN+rVV10 single point with Bader charges (11 atoms, 288 k-points, spin-polarised): 72 s on 16 vCPUs (AMD EPYC)."]}}